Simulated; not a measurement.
{"material": "amorphous B₃₅Fe₃₅Ni₃₀", "nominal_atomic_percent": {"B": 35.0, "Fe": 35.0, "Ni": 30.0}, "how_its_cells_were_made": "The learned potential PET-OMat-S 1.0 cooled 4 melts of about 100 atoms (starting temperature 2500 to 2700 K) at 70 to 76 K/ps, with its pressure corrected to DFT's, to 45% of their starting temperature, and then to 300 K in a few ps. VASP, in r²SCAN at one k-point, with collinear spin from a ferromagnetic start, then relaxed each glass's atoms and volume at 0 K. So fast a quench leaves more disorder than a real glass has, and the composition may really crystallise or unmix.", "cell": "Number 4 of 4. One cell's values scatter about the glass's.", "atoms_in_the_cell": {"B": 36, "Fe": 36, "Ni": 31}, "structure": {"method": "A learned potential's quench, relaxed in r²SCAN by VASP.", "cubic_cell_side_angstrom": 9.835, "positions_angstrom": {"B": [[2.59, 7.54, 5.23], [1.97, 5.23, 3.05], [1.31, 7.28, 0.63], [5.66, 2.4, 7.81], [6.45, 2.8, 9.32], [3.05, 2.18, 4.62], [6.2, 0.71, 5.44], [7.9, 8.58, 2.51], [7.39, 2.61, 2.55], [5.88, 5.85, 2.27], [8.94, 1.84, 2.63], [3.16, 4.6, 7.72], [3.99, 5.91, 8.51], [9.76, 1.04, 5.4], [2.61, 3.74, 3.78], [6.92, 8.38, 8.26], [8.94, 0.67, 9.3], [1.88, 0.87, 2.37], [9.58, 6.07, 3.5], [3.53, 9.57, 0.14], [5.79, 5.67, 8.48], [4.12, 8.19, 1.29], [8.41, 4.02, 6.25], [3.54, 2.98, 0.62], [1.33, 8.29, 7.53], [8.88, 5.52, 7.53], [4.77, 0.01, 4.6], [4.37, 3.38, 7.05], [0.33, 3.84, 0.73], [9.09, 3.72, 7.87], [1.09, 9.28, 3.23], [0.48, 2.34, 1.59], [4.19, 9.32, 8.27], [8.0, 9.71, 8.0], [4.29, 7.09, 5.68], [9.3, 6.97, 0.36]], "Fe": [[0.39, 6.46, 5.85], [0.66, 6.61, 8.54], [7.98, 8.63, 0.37], [7.92, 1.98, 7.68], [2.62, 2.59, 8.14], [4.76, 0.2, 2.1], [8.28, 2.57, 0.6], [5.92, 0.15, 7.4], [5.83, 1.8, 3.72], [9.02, 3.99, 2.54], [4.11, 7.97, 3.59], [6.72, 4.61, 0.69], [0.95, 8.93, 5.42], [7.07, 4.21, 7.99], [5.64, 2.5, 1.36], [2.91, 7.71, 9.23], [6.13, 8.21, 5.78], [6.42, 3.08, 5.9], [3.6, 9.02, 6.24], [6.85, 0.84, 9.54], [7.94, 6.27, 2.04], [4.25, 4.5, 2.06], [8.89, 7.92, 7.22], [0.12, 0.38, 7.42], [3.24, 5.7, 4.54], [4.86, 5.27, 6.53], [1.02, 2.07, 3.78], [2.59, 3.73, 5.94], [0.43, 2.36, 9.04], [1.91, 3.64, 1.83], [8.36, 7.54, 4.46], [4.38, 1.55, 6.13], [4.95, 6.35, 0.44], [4.71, 3.96, 9.06], [0.65, 4.35, 4.56], [2.97, 6.54, 1.85]], "Ni": [[0.61, 5.71, 1.58], [7.35, 0.64, 1.99], [5.83, 6.3, 4.29], [1.45, 7.2, 3.67], [1.97, 1.23, 6.06], [2.52, 5.05, 9.7], [0.16, 2.73, 6.38], [9.73, 8.01, 2.11], [2.67, 6.53, 7.01], [2.33, 1.39, 0.56], [3.49, 2.14, 2.68], [7.48, 6.6, 8.95], [9.81, 0.5, 1.35], [2.84, 0.22, 4.03], [9.02, 4.9, 9.54], [6.58, 9.3, 3.85], [2.35, 0.15, 8.25], [6.07, 7.82, 2.06], [8.02, 0.11, 5.88], [4.48, 1.38, 9.24], [2.23, 8.88, 1.58], [7.23, 6.16, 6.48], [5.44, 8.79, 9.73], [1.04, 4.56, 7.65], [9.11, 0.07, 3.7], [8.16, 5.1, 4.59], [8.37, 2.48, 4.53], [4.55, 3.65, 4.51], [0.46, 8.84, 9.4], [5.09, 7.46, 7.74], [6.5, 4.2, 3.21]]}}, "density": {"method": "The volume that VASP's r²SCAN gave after the learned potential's quench.", "known_error": "Against 31 measured amorphous metals it was 3% high on average, and its root-mean-square error in a change was 9%.", "g_per_cm3": 7.36}}